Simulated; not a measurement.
{"series": "Wet etching of Si(NH₂)(OH)₂–N(SiH₃)₂, with 3 further water molecules", "what_changes": "the etchant", "about": "These values are gathered from the members' own records, and the series may have further members that aren't given here. A pair of members is compared in the methods that have both. The methods disagree on it if two put it in opposite orders, each by more than any stated margin, and it's otherwise too close to tell if one is within that margin. Signs are counted likewise. A percentage is null where the mean size is within the margin. Agreement between methods doesn't show that they're right.", "quantities": [{"quantity": "the free-energy barrier at 25 °C, in kJ/mol, as the largest rise from the separate reactants, their complex or an intermediate", "methods_and_checks": ["Each cluster is a free molecule, whose name gives the bond that breaks after a dash, or as atoms 1 and 2 of its SMILES, and one step's rate isn't a film's etch rate. The functionals' values are def2-TZVPD single points by PySCF 2.15.1, in SMD water unless another continuum is named, on B3LYP-D4's structures, which a learned potential proposed, and with B3LYP-D4's vibrations. Any CCSD(T) is Psi4 1.11's DLPNO, with MP2's correction to the basis limit and ωB97M-V's solvation. The separate reactants are the cluster alone, and the etchant with its waters, each at 1 mol/L but for water, which is pure. Every method's barrier is along the path whose top is the lowest found by ωB97M-V, though it may start from a minimum beside that path, and every method's highest free energy is on that same path, which needn't be the lowest by the other methods. These calculations missed their check against measurements. ωB97M-V's barriers are 13 kJ/mol (17%) off on average for molecules in water, and order 49 of 53 clearly different pairs rightly, but its differences are about as far off as the measured ones are large. Against films' etch rates it's 27 kJ/mol (30%) off for Si, Ge and their compounds, and 44 (54%) too low for metals' oxides. It orders only 24 of 35 clear pairs of films rightly, and wrongly makes nitride faster than silica in dilute HF, and Ge slower than Si in H₂O₂.", {"for": ["OH⁻", "H₃O⁺ (hydrolysis)", "water, helped by H₃PO₄", "water, helped by NH₃", "OH⁻ with N(CH₃)₄⁺"], "about": "Water's own path also runs in such a bath, so a barrier above water's doesn't mean that this etchant slows the step."}, {"for": ["two HF", "HF with H₃O⁺", "F⁻ with NH₄⁺", "HF₂⁻ with NH₄⁺", "HF with HCl", "HF with H₃PO₄", "H₃PO₄ with H₃O⁺", "OH⁻ with N(CH₃)₄⁺"], "about": "The etchant's parts start together, and the cost of bringing them together from a dilute bath is left out."}]}, {"quantity": "the path's highest free energy above the separate reactants at 25 °C, in kJ/mol", "methods_and_checks": ["Each cluster is a free molecule, whose name gives the bond that breaks after a dash, or as atoms 1 and 2 of its SMILES, and one step's rate isn't a film's etch rate. The functionals' values are def2-TZVPD single points by PySCF 2.15.1, in SMD water unless another continuum is named, on B3LYP-D4's structures, which a learned potential proposed, and with B3LYP-D4's vibrations. Any CCSD(T) is Psi4 1.11's DLPNO, with MP2's correction to the basis limit and ωB97M-V's solvation. The separate reactants are the cluster alone, and the etchant with its waters, each at 1 mol/L but for water, which is pure. Every method's barrier is along the path whose top is the lowest found by ωB97M-V, though it may start from a minimum beside that path, and every method's highest free energy is on that same path, which needn't be the lowest by the other methods. These calculations missed their check against measurements. ωB97M-V's barriers are 13 kJ/mol (17%) off on average for molecules in water, and order 49 of 53 clearly different pairs rightly, but its differences are about as far off as the measured ones are large. Against films' etch rates it's 27 kJ/mol (30%) off for Si, Ge and their compounds, and 44 (54%) too low for metals' oxides. It orders only 24 of 35 clear pairs of films rightly, and wrongly makes nitride faster than silica in dilute HF, and Ge slower than Si in H₂O₂.", {"for": ["OH⁻", "H₃O⁺ (hydrolysis)", "water, helped by H₃PO₄", "water, helped by NH₃", "OH⁻ with N(CH₃)₄⁺"], "about": "Water's own path also runs in such a bath, so a barrier above water's doesn't mean that this etchant slows the step."}, {"for": ["two HF", "HF with H₃O⁺", "F⁻ with NH₄⁺", "HF₂⁻ with NH₄⁺", "HF with HCl", "HF with H₃PO₄", "H₃PO₄ with H₃O⁺", "OH⁻ with N(CH₃)₄⁺"], "about": "The etchant's parts start together, and the cost of bringing them together from a dilute bath is left out."}], "members": [{"member": "water", "ωB97M-V": 64.9, "PBE0-D3(BJ)": 54.1, "r²SCAN-D4": 44.7, "LC-ωPBE-D3(BJ)": 56.3, "ωB97M-V in C-PCM": 76.0}, {"member": "OH⁻", "ωB97M-V": 45.0, "PBE0-D3(BJ)": 45.5, "r²SCAN-D4": 38.7, "LC-ωPBE-D3(BJ)": 54.4, "ωB97M-V in C-PCM": 46.4}, {"member": "H₃O⁺ (hydrolysis)", "ωB97M-V": 30.3, "PBE0-D3(BJ)": 24.3, "r²SCAN-D4": 16.5, "LC-ωPBE-D3(BJ)": 26.7, "ωB97M-V in C-PCM": 29.3}, {"member": "HF", "ωB97M-V": 43.8, "PBE0-D3(BJ)": 39.5, "r²SCAN-D4": 25.7, "LC-ωPBE-D3(BJ)": 42.3, "ωB97M-V in C-PCM": 44.2}, {"member": "F⁻", "ωB97M-V": 80.2, "PBE0-D3(BJ)": 78.4, "r²SCAN-D4": 66.8, "LC-ωPBE-D3(BJ)": 93.2, "ωB97M-V in C-PCM": 75.4}, {"member": "HF₂⁻", "ωB97M-V": 47.7, "PBE0-D3(BJ)": 51.0, "r²SCAN-D4": 36.2, "LC-ωPBE-D3(BJ)": 56.7, "ωB97M-V in C-PCM": 54.5}, {"member": "two HF", "ωB97M-V": 9.8, "PBE0-D3(BJ)": 13.3, "r²SCAN-D4": 6.6, "LC-ωPBE-D3(BJ)": 10.6, "ωB97M-V in C-PCM": 15.4}, {"member": "H₂F₃⁻", "ωB97M-V": 16.0, "PBE0-D3(BJ)": 23.8, "r²SCAN-D4": 12.4, "LC-ωPBE-D3(BJ)": 22.2, "ωB97M-V in C-PCM": 27.2}, {"member": "HF with H₃O⁺", "ωB97M-V": -3.6, "PBE0-D3(BJ)": -1.2, "r²SCAN-D4": -7.3, "LC-ωPBE-D3(BJ)": -1.4, "ωB97M-V in C-PCM": -5.5}, {"member": "F⁻ with NH₄⁺", "ωB97M-V": 60.9, "PBE0-D3(BJ)": 56.8, "r²SCAN-D4": 50.7, "LC-ωPBE-D3(BJ)": 62.4, "ωB97M-V in C-PCM": 63.4}, {"member": "HF₂⁻ with NH₄⁺", "ωB97M-V": 22.7, "PBE0-D3(BJ)": 24.9, "r²SCAN-D4": 16.2, "LC-ωPBE-D3(BJ)": 22.9, "ωB97M-V in C-PCM": 34.1}, {"member": "HF with HCl", "ωB97M-V": -8.5, "PBE0-D3(BJ)": -5.0, "r²SCAN-D4": -9.0, "LC-ωPBE-D3(BJ)": -6.7, "ωB97M-V in C-PCM": -7.1}, {"member": "HF with H₃PO₄", "ωB97M-V": 0.3, "PBE0-D3(BJ)": -0.7, "r²SCAN-D4": -8.1, "LC-ωPBE-D3(BJ)": -2.4, "ωB97M-V in C-PCM": 8.3}, {"member": "H₃PO₄", "ωB97M-V": 26.4, "PBE0-D3(BJ)": 16.2, "r²SCAN-D4": 8.7, "LC-ωPBE-D3(BJ)": 18.5, "ωB97M-V in C-PCM": 26.5}, {"member": "H₂PO₄⁻", "ωB97M-V": 26.8, "PBE0-D3(BJ)": 20.6, "r²SCAN-D4": 16.4, "LC-ωPBE-D3(BJ)": 22.0, "ωB97M-V in C-PCM": 35.9}, {"member": "H₃PO₄ with H₃O⁺", "ωB97M-V": 26.7, "PBE0-D3(BJ)": 14.8, "r²SCAN-D4": 10.2, "LC-ωPBE-D3(BJ)": 18.7, "ωB97M-V in C-PCM": 42.3}, {"member": "water, helped by H₃PO₄", "ωB97M-V": 20.1, "PBE0-D3(BJ)": 17.0, "r²SCAN-D4": 14.5, "LC-ωPBE-D3(BJ)": 15.9, "ωB97M-V in C-PCM": 26.5}, {"member": "water, helped by NH₃", "ωB97M-V": 68.0, "PBE0-D3(BJ)": 56.4, "r²SCAN-D4": 46.9, "LC-ωPBE-D3(BJ)": 61.2, "ωB97M-V in C-PCM": 73.9}, {"member": "OH⁻ with N(CH₃)₄⁺", "ωB97M-V": 41.6, "PBE0-D3(BJ)": 44.8, "r²SCAN-D4": 41.4, "LC-ωPBE-D3(BJ)": 49.2, "ωB97M-V in C-PCM": 41.6}, {"member": "HO₂⁻, keeping its O–O bond", "ωB97M-V": 55.6, "PBE0-D3(BJ)": 62.3, "r²SCAN-D4": 47.1, "LC-ωPBE-D3(BJ)": 61.2, "ωB97M-V in C-PCM": 64.9}], "agreement": {"margin": 4.0, "all methods": {"on_each_member's_sign": {"agree": 18, "disagree": 1, "too_close_to_tell": 1}, "on_each_pair's_order": {"agree": 144, "disagree": 16, "too_close_to_tell": 30}}, "PBE0-D3(BJ) against ωB97M-V": {"on_each_member's_sign": {"agree": 18, "disagree": 0, "too_close_to_tell": 2}, "on_each_pair's_order": {"agree": 153, "disagree": 7, "too_close_to_tell": 30}, "mean_difference": -1.9, "mean_absolute_difference_as_percent_of_the_mean_size": 14.9, "mean_absolute_difference_in_changes_between_members_as_percent_of_their_mean_size": 24.6}, "r²SCAN-D4 against ωB97M-V": {"on_each_member's_sign": {"agree": 18, "disagree": 0, "too_close_to_tell": 2}, "on_each_pair's_order": {"agree": 152, "disagree": 3, "too_close_to_tell": 35}, "mean_difference": -9.97, "mean_absolute_difference_as_percent_of_the_mean_size": 28.5, "mean_absolute_difference_in_changes_between_members_as_percent_of_their_mean_size": 26.1}, "LC-ωPBE-D3(BJ) against ωB97M-V": {"on_each_member's_sign": {"agree": 18, "disagree": 0, "too_close_to_tell": 2}, "on_each_pair's_order": {"agree": 158, "disagree": 2, "too_close_to_tell": 30}, "mean_difference": 0.46, "mean_absolute_difference_as_percent_of_the_mean_size": 15.1, "mean_absolute_difference_in_changes_between_members_as_percent_of_their_mean_size": 25.9}, "ωB97M-V in C-PCM against ωB97M-V": {"on_each_member's_sign": {"agree": 18, "disagree": 0, "too_close_to_tell": 2}, "on_each_pair's_order": {"agree": 160, "disagree": 1, "too_close_to_tell": 29}, "mean_difference": 4.92, "mean_absolute_difference_as_percent_of_the_mean_size": 16.3, "mean_absolute_difference_in_changes_between_members_as_percent_of_their_mean_size": 21.9}}}, {"quantity": "the free energy of the whole reaction with the neutral reagent, between separate molecules with no explicit water at 25 °C, in kJ/mol", "methods_and_checks": ["Each cluster is a free molecule, whose name gives the bond that breaks after a dash, or as atoms 1 and 2 of its SMILES, and one step's rate isn't a film's etch rate. The functionals' values are def2-TZVPD single points by PySCF 2.15.1, in SMD water unless another continuum is named, on B3LYP-D4's structures, which a learned potential proposed, and with B3LYP-D4's vibrations. Any CCSD(T) is Psi4 1.11's DLPNO, with MP2's correction to the basis limit and ωB97M-V's solvation. The separate reactants are the cluster alone, and the etchant with its waters, each at 1 mol/L but for water, which is pure.", "Against eight measured equilibria, ωB97M-V's net reactions are 28 kJ/mol (109%) too favourable for the four in which HF replaces a borate's OH, and 6 (47%) off on average for the rest.", {"for": ["HF"], "about": "Against the NBS tables (Wagman et al., J. Phys. Chem. Ref. Data 11, Suppl. 2, 1982), ωB97M-V in SMD hydrates a lone HF 14 kJ/mol (43%) too weakly, and a water 4 kJ/mol (16%) too strongly, which by itself makes the side with HF too high."}], "members": [{"member": "water", "ωB97M-V": -40.0, "PBE0-D3(BJ)": -37.6, "r²SCAN-D4": -43.7, "LC-ωPBE-D3(BJ)": -34.6, "CCSD(T)": -39.9, "ωB97M-V in C-PCM": -42.3}, {"member": "HF", "ωB97M-V": -78.3, "PBE0-D3(BJ)": -74.3, "r²SCAN-D4": -83.7, "LC-ωPBE-D3(BJ)": -72.1, "CCSD(T)": -78.2, "ωB97M-V in C-PCM": -78.0}, {"member": "H₃PO₄", "note": "The form of N[Si](O)(O)OP(=O)(O)O that is used has NH₃(Si) and O(P) in place of the named form's NH₂(Si) and OH(P), since none was found that is clearly lower by ωB97M-V.", "ωB97M-V": -44.8, "PBE0-D3(BJ)": -47.3, "r²SCAN-D4": -52.6, "LC-ωPBE-D3(BJ)": -45.0, "CCSD(T)": -46.3, "ωB97M-V in C-PCM": -38.2}], "agreement": {"margin": 4.0, "all methods": {"on_each_member's_sign": {"agree": 3, "disagree": 0}, "on_each_pair's_order": {"agree": 2, "disagree": 1}}, "PBE0-D3(BJ) against ωB97M-V": {"on_each_member's_sign": {"agree": 3, "disagree": 0}, "on_each_pair's_order": {"agree": 3, "disagree": 0}, "mean_difference": 1.3, "mean_absolute_difference_as_percent_of_the_mean_size": 5.5, "mean_absolute_difference_in_changes_between_members_as_percent_of_their_mean_size": 17.0}, "r²SCAN-D4 against ωB97M-V": {"on_each_member's_sign": {"agree": 3, "disagree": 0}, "on_each_pair's_order": {"agree": 3, "disagree": 0}, "mean_difference": -5.63, "mean_absolute_difference_as_percent_of_the_mean_size": 10.4, "mean_absolute_difference_in_changes_between_members_as_percent_of_their_mean_size": 10.7}, "LC-ωPBE-D3(BJ) against ωB97M-V": {"on_each_member's_sign": {"agree": 3, "disagree": 0}, "on_each_pair's_order": {"agree": 3, "disagree": 0}, "mean_difference": 3.8, "mean_absolute_difference_as_percent_of_the_mean_size": 7.2, "mean_absolute_difference_in_changes_between_members_as_percent_of_their_mean_size": 16.7}, "CCSD(T) against ωB97M-V": {"on_each_member's_sign": {"agree": 3, "disagree": 0}, "on_each_pair's_order": {"agree": 3, "disagree": 0}, "mean_difference": -0.433, "mean_absolute_difference_as_percent_of_the_mean_size": 1.0, "mean_absolute_difference_in_changes_between_members_as_percent_of_their_mean_size": 4.2}, "ωB97M-V in C-PCM against ωB97M-V": {"on_each_member's_sign": {"agree": 3, "disagree": 0}, "on_each_pair's_order": {"agree": 2, "disagree": 1}, "mean_difference": 1.53, "mean_absolute_difference_as_percent_of_the_mean_size": 5.6, "mean_absolute_difference_in_changes_between_members_as_percent_of_their_mean_size": 23.2}}}]}